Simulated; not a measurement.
{"formula": "LaFeO3", "space_group": "Pnma", "property": "an insulator's band gap by Slater's half-occupation idea, a semilocal stand-in for GW", "method": {"name": "the DFT-1/2 method, starting from the crystal as relaxed in r²SCAN+U (U = 2.5 eV on Fe)", "program": "VASP 6.6.1; Quantum ESPRESSO 7.5 for the free atoms' tabulated potentials", "run_in": "PBEsol-1/2", "in_general": "Ferreira, Marques and Teles's method (2008) adds to PBEsol the change in an atom's potential on losing half an electron, cut off to give the widest gap. It is self-consistent, without spin–orbit coupling. Quantum ESPRESSO's atomic code gives that change in the potential, and VASP the levels. Our own scripts trim the change, add it to the PAW data, choose the shells and radii, and find the band edges.", "caveats": ["Its base functional and its rule for d shells were kept here partly because the alternatives overshot measured gaps further, and this crystal may have been among those compared."]}, "caution": "Some of these results are doubtful; see the notes after them.", "structure": {"cell": {"a": 5.588, "b": 7.869, "c": 5.557}, "sites": [["La", "4c", 0.0328, 0.25, 0.4928], ["Fe", "4a", 0, 0, 0], ["O", "4c", 0.4838, 0.25, 0.5769], ["O", "8d", 0.2154, 0.541, 0.716]], "relaxed_in": "r²SCAN+U (U = 2.5 eV on Fe)", "starting_structure": "a measured one from the Crystallography Open Database"}, "values": {"band_gap_in_PBEsol-1/2_in_eV": 1.73, "excess_of_the_least_direct_gap_over_the_band_gap_in_PBEsol-1/2_in_eV": 0}, "notes_on_the_results": {"notes": ["Band gap in PBEsol-1/2, by VASP, on the structure and in the magnetic order that r²SCAN+U gave: 1.73 eV, direct, at the zone-boundary point k = (0, 0.5, 0.5). Here k is in the reciprocal axes of the conventional cell.", "In plain PBEsol, the valence top's projection on the atoms' orbitals is 48% Fe d and 47% O p. Half an electron was taken from O 2p.", "The radii were scanned on a coarser k-mesh, where plain PBEsol gives a gap of 0.59 eV. With O 2p's potential cut off at 1.30, 1.52 and 1.78 Å, the gap is 1.64, 1.73 and 1.57 eV, against 0.59 without it, so 1.49 Å was taken, at the peak of a curve through those. With Fe 3d's potential cut off at 0.48, 0.56 and 0.66 Å, the gap is 1.71, 1.67 and 1.59 eV, against 1.72 without it, so it was left out.", "With the correction, the projection is 58% Fe d and 38% O p at the valence top, and 91% Fe d at the conduction bottom. Both edges have much Fe d in them. The correction lowers all of a shell's orbitals alike, so the method is unreliable for such a gap.", "The method is poor for magnets. In our tests the gaps of Fe₂O₃, MnO and NiO lay 0.6, 1.6 and 3.3 eV under the measured ones, Cr₂O₃'s wasn't widened, and CoO's and EuO's stayed closed. Both spins have the same correction here, but Doumont, Tran and Blaha (2019) did little better on the first five with one that depends on the spin.", "Band gap in r²SCAN+U itself, by our DFT code in the ground state: 2.69 eV, direct, at the zone-boundary point k = (0, 0.5, 0.5).", "Moments within atomic spheres in PBEsol-1/2: Fe 3.88 μB (r²SCAN+U has 3.93)."], "on_the_method": {"caveats": ["With the correction, the projection is 58% Fe d and 38% O p at the valence top, and 91% Fe d at the conduction bottom. Both edges have much Fe d in them. The correction lowers all of a shell's orbitals alike, so the method is unreliable for such a gap.", "The method is poor for magnets. In our tests the gaps of Fe₂O₃, MnO and NiO lay 0.6, 1.6 and 3.3 eV under the measured ones, Cr₂O₃'s wasn't widened, and CoO's and EuO's stayed closed. Both spins have the same correction here, but Doumont, Tran and Blaha (2019) did little better on the first five with one that depends on the spin."]}}, "run_times": {"this_calculation": ["VASP, PBEsol-1/2 ground state and band-edge search, with the coarser runs that choose the correction (20 atoms, 36 k-points, spin-polarised): 75 min on 16 vCPUs (AMD EPYC)."]}}